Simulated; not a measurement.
{"formula": "AuTeI", "space_group": "P2_1/c", "property": "the band gap as a Kohn–Sham gap plus an explicit derivative discontinuity", "method": {"name": "the GLLB-SC potential, starting from the crystal as relaxed in r²SCAN+rVV10", "program": "GPAW 26.7.0", "run_in": "GLLB-SC", "in_general": "Kuisma and colleagues' potential (2010) models exact exchange, and jumps when an electron is added. It runs self-consistently on the ground state's structure, in any antiferromagnetic order, without spin–orbit coupling. Against measured gaps (Tran and Blaha's list, 2017), at measured cells, ours err by 0.35 eV without bias for 29 common s–p semiconductors. They average 0.8 eV too high for 19 wide-gap insulators, and 0.9 too low for four copper(I) compounds. GPAW gives the levels and the discontinuity, and our own scripts find the band edges. Any check in JDFTx uses pseudopotentials from an atomic solver of our own, since it can't read GPAW's files."}, "values": {"band_gap_in_GLLB-SC_in_eV": 1.39, "excess_of_the_least_direct_gap_over_the_band_gap_in_GLLB-SC_in_eV": 0.05}, "structure": {"cell": {"a": 7.282, "b": 7.672, "c": 7.309, "beta": 105.5}, "sites": [["Au", "4e", 0.0312, 0.1372, 0.2663], ["Te", "4e", 0.1764, 0.634, 0.9862], ["I", "4e", 0.3214, 0.0899, 0.1063]], "relaxed_in": "r²SCAN+rVV10", "starting_structure": "a measured one from the Crystallography Open Database"}, "notes_on_the_results": {"notes": ["Band gap in GLLB-SC, by GPAW, on the structure that r²SCAN+rVV10 gave: 1.39 eV, indirect, from Γ to a point near k = (0, 0.39, 0). The least direct gap is 1.43 eV, at a point near k = (0.03, 0.38, 0.06). Here k is in the reciprocal axes of the conventional cell.", "The Kohn–Sham levels lie 0.97 eV apart, and the derivative discontinuity raises the empty ones by 0.42 eV.", "Band gap in r²SCAN+rVV10 itself, by our DFT code in the ground state: 1.05 eV, indirect, from a point near k = (0.17, 0, 0.17) to a point near k = (0, 0.4, 0)."]}, "run_times": {"this_calculation": ["GPAW, GLLB-SC ground state and band-edge search (12 atoms, 30 k-points): 5.8 min on 16 vCPUs (AMD EPYC)."]}}